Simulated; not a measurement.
{"formula": "Zr2MnAl3", "space_group": "P6_3/mmc", "property": "magnetic ordering temperature, exchange couplings and magnons", "method": {"name": "r²SCAN linear response, with a classical Monte Carlo", "program": "The DFT code and UppASD 6.0.2"}, "notes": ["The spins are turned slightly, with all the electrons free to relax, and the energy is mapped on E = −Σ J e·e over pairs of unit vectors, so a positive J favours parallel spins.", "The Curie–Weiss temperature is much rougher than an ordering temperature, and can have the wrong sign where couplings compete.", "A coupling's neighbours are the number of such pairs that an atom of its first site has, on average.", "The remaining notes are on the crystal's structure and ground state.", "r²SCAN can give a metal moments that are too large, or that the real one lacks, and can choose the wrong order."], "caution": "Some of these results are doubtful; see the notes after them.", "values": {"neel_temperature_K": 104, "mean_field_temperature_K": 304, "curie_weiss_temperature_K": -613, "model_keeps_the_order": true, "magnon_bandwidth_meV": 96, "fastest_magnon_speed_km_per_s": 44, "slowest_magnon_speed_km_per_s": 15, "mean_spins_with_what_they_induce_μB": {"Mn": 3.23}, "chief_couplings": [{"pair": "Mn–Mn", "distance_Å": 4.29, "neighbours": 2, "spins": "opposed", "J_meV": -38.7}, {"pair": "Mn–Mn", "distance_Å": 5.32, "neighbours": 4, "spins": "opposed", "J_meV": -7.4}, {"pair": "Mn–Mn", "distance_Å": 5.32, "neighbours": 2, "spins": "parallel", "J_meV": -0.9}, {"pair": "Mn–Mn", "distance_Å": 6.83, "neighbours": 4, "spins": "opposed", "J_meV": -4.7}, {"pair": "Mn–Mn", "distance_Å": 6.83, "neighbours": 8, "spins": "parallel", "J_meV": 1.4}, {"pair": "Mn–Mn", "distance_Å": 8.57, "neighbours": 2, "spins": "parallel", "J_meV": -5.3}, {"pair": "Mn–Mn", "distance_Å": 9.21, "neighbours": 6, "spins": "67% opposed", "J_meV": -2.6}, {"pair": "Mn–Mn", "distance_Å": 10.16, "neighbours": 8, "spins": "parallel", "J_meV": -1.3}, {"pair": "Mn–Mn", "distance_Å": 10.16, "neighbours": 4, "spins": "opposed", "J_meV": 0.5}]}, "structure": {"cell": {"a": 5.32, "c": 8.573}, "sites": [["Zr", "4f", "1/3", "2/3", 0.0606], ["Mn", "2a", 0, 0, 0], ["Al", "6h", 0.8313, 0.6626, 0.25]], "relaxed_in": "r²SCAN", "starting_structure": "a calculated one from the Open Quantum Materials Database"}, "ground_state": {"method": "r²SCAN", "program": "dft", "energy_above_hull_meV_per_atom": 0, "magnetic_order": "antiferromagnetic"}, "repeats": [{"of": "the spins' linear response", "report": ["It gave no result. No other code that we have gives this response for a metal."]}], "notes_on_the_results": {"notes": ["In this calculation it is a metal. The moment on Zr (0.24 μB) counts as induced, and not as a spin. Induced moments are by Hirshfeld's partitioning.", "All of one atom's couplings add up to: Mn +126 meV. In such a sum each counts as positive where it favours this order. The model fades them out between 12 and 24 Å, and each sum is of the faded ones, though the chief couplings are given whole. Pairs that the crystal's symmetry relates have different couplings in this order, which no Heisenberg model on a rigid lattice would give. The couplings are therefore averaged for all but the magnons, and then add up to: Mn +78.7 meV. In the model, parallel spins lie 119 meV per spin above this order, with the structure held.", "In the model this order is stable against every small turn, so no spiral, canting or other order lies lower.", "Couplings that oppose this order cancel 43% of those that favour it. The Monte Carlo's figure is sensitive to errors in that share.", "The magnons are from linear spin-wave theory without anisotropy. The higher magnons would be broadened by the electrons' spin flips.", "The response is on a k-mesh of 250 points, with a smearing of 0.1 eV.", "A metal's distant couplings converge slowly. In our test on 142 metals of up to 16 atoms, by the force theorem, a k-mesh 1.5 times as fine, with the couplings faded out by 36 Å, changed the mean-field temperature by a median 1%. It changed those stiffnesses and magnon speeds that we would give as values by a median 3%, and one in ten by over 14%, and it reversed the order's stability against small turns in 9 of the metals.", "The remaining notes are on the crystal's structure and ground state.", "A non-collinear magnetic order, of which none was calculated, is likely to be lower.", "In its magnetic order, a distortion shifts atoms by up to 0.03 Å, which is averaged out in the structure that is given."]}, "run_times": {"this_property": ["r²SCAN single point (24 atoms, 54 k-points, spin-polarised, light settings): 7 s on 16 vCPUs (AMD EPYC).", "r²SCAN single point with exchange couplings (24 atoms, 250 k-points, spin-polarised): 18 min on 16 vCPUs (Intel Xeon).", "UppASD, classical Heisenberg Monte Carlo temperature scan with the model's ground state and spin waves (4 spins and 1,124 couplings per cell, supercells of some thousands of spins): 4.2 min on 2 vCPUs (AMD EPYC).", "Together these used 4.9 vCPU-hours."]}}